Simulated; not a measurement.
{"formula": "CsCaBr3", "space_group": "Pm-3m", "property": "effective masses", "method": {"name": "r²SCAN+rVV10 without spin–orbit coupling or phonons, as the bare bands' conductivity masses, averaged over each edge's carriers at 300 K", "program": "The DFT code and BoltzTraP2 26.3.1", "known_error": "In our tests against HSE06 with spin–orbit coupling, r²SCAN's mean masses were 8% off for the electrons of 12 semiconductors and 13% off for the holes of nine, which were mostly too light."}, "notes": ["The distance to the next band is the least at one k-point, among the states within 0.1 eV of the edge.", "Spin–orbit coupling splits a degenerate valence top, and in our tests on nine cubic crystals made the holes' density-of-states mass 1.8 times lighter.", "The remaining notes are on the crystal's structure and ground state.", "The gap of a halide in r²SCAN+rVV10 is typically 25 to 35% too narrow, by our tests."], "values": {"electron_mass_mₑ": 0.44, "electron_density_of_states_mass_mₑ": 0.46, "effective_density_of_conduction_states_at_300_K_per_cm3": 7.7e+18, "conduction_bottom_at": "Γ", "distance_to_the_next_conduction_band_eV": 0.01, "hole_mass_mₑ": 1.8, "hole_density_of_states_mass_mₑ": 7.0, "effective_density_of_valence_states_at_300_K_per_cm3": 4.6e+20, "valence_top_at": "R", "distance_to_the_next_valence_band_eV": 0.0}, "structure": {"cell": {"a": 5.656}, "sites": [["Cs", "1a", 0, 0, 0], ["Ca", "1b", 0.5, 0.5, 0.5], ["Br", "3c", 0, 0.5, 0.5]], "relaxed_in": "r²SCAN+rVV10", "starting_structure": "a calculated one from the Materials Project"}, "ground_state": {"method": "r²SCAN+rVV10", "program": "dft", "energy_above_hull_meV_per_atom": 0, "magnetic_order": "none"}, "notes_on_the_results": {"notes": ["Three bands meet at the valence top."]}, "run_times": {"this_property": ["r²SCAN+rVV10 single point with band energies, 3 runs (5 atoms, 54 k-points): from 5 s (bands at 10 k-points) to 18 s (bands at 158 k-points) on 4 vCPUs (AMD EPYC), summing to 29 s.", "r²SCAN+rVV10 single point with band energies, 3 runs (5 atoms, 54 k-points): from 6 s to 9 s (both of those: bands at 320 k-points) on 16 vCPUs (AMD EPYC), summing to 23 s.", "BoltzTraP2, band interpolation and Boltzmann transport (5 atoms, 7 bands, 335 irreducible k-points): 17 s on 4 vCPUs (AMD EPYC).", "Together these used 9.2 vCPU-minutes."]}}